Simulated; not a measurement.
{"material": "amorphous SiO₂/largely crystalline HfO₂ with an oxide layer of Al, at 3.6×10¹⁴ cations/cm²", "family": "thinner and thicker dipole layers between amorphous silica and largely crystalline hafnia", "design": {"dopant": "Al", "codopant": null, "share": 50, "cations": 4}, "added_cations_1e14_per_cm2": {"Al": 3.63}, "method": "Learned potentials made this structure. NEP89 quenched the two films, and PET-MAD relaxed them, and then, with every mass set to 25 u, melted the middle of the stack at 5000 K, held it at 3200 K for 4.5 ps, cooled it to 1400 K in 9 ps and then to 100 K, and relaxed it. r²SCAN at 500 eV (PAW, Γ point, dipole correction) then relaxed it for up to 12 steps, towards 0.12 eV/Å. Atoms tagged 0 stayed where the potentials put them, and those tagged 2 moved as one body. The undoped stacks' and crystalline oxides' values were calculated beforehand in the DFT code, with the same PAW files. A threshold shift is the vacuum step of a blank, which is the same stack with a layer of HfO₂, less this stack's. The blank's layer has as many cations as this one. What HSE06 adds to the blank is taken from a blank with eight. No cell was tested for whether bonds still join the silica to the hafnia.", "check_against_measurements": "At this dose the method failed its check. With La, Al and Y, mean shifts from the blank were 0.165 V off, where predicting no shift gives 0.166, though the three came out in the measured order. From the stack with no layer, which wasn't the check's zero, they were 0.05 V off. The measured values were interpolated or scaled from other doses, and the other elements and quantities are unchecked at this one. Measured with Al alone, in other stacks: +40 mV for each 10¹⁴/cm² (Suarez-Segovia et al., IEEE Electron Device Letters), and +0.12 V for 0.56 nm of its oxide (Zheng et al., IEEE Transactions on Electron Devices, 2022).", "limits": "There is no silicon channel, gate metal or fixed charge, and the layer was put at the interface by hand. The potentials have no explicit long-range electrostatics. PET-MAD's energies favour large dipoles more than r²SCAN's do, so it probably exaggerates differences between layers. The slab's free faces can set its gap. The melt's height is fixed by an assumed volume for each oxide, which the added thickness mostly repeats.", "note": "This is one small glass. Its step scatters from glass to glass by 0.6 to 1.2 V, depending on the layer, so only the mean of many is a prediction. A state's shares are as the DFT code divides it among the atoms, and another division would give other shares.", "zero_of_the_shifts": "The blank only adds HfO₂ to HfO₂, which should shift nothing, yet its vacuum step lies 0.21 ± 0.05 V from that of the stack with no layer, for an unknown cause. So the zero of these shifts is unsure by about that much, and those from the blank were mostly more negative than the measured ones.", "threshold_shift_of_all_cells_V": {"mean": 0.254, "standard_error": 0.081, "cells": 128, "mean_from_the_stack_with_no_layer": 0.468}, "r2SCAN": {"vacuum_step_hafnia_less_silica_eV": -1.067, "slab_gap_eV": 3.897, "highest_filled_state_shares": {"O": 0.94, "Si": 0.0, "Hf": 0.06, "Al": 0.0}, "lowest_empty_state_shares": {"O": 0.45, "Si": 0.0, "Hf": 0.54, "Al": 0.0}, "threshold_shift_V": -0.924, "largest_force_left_eV_per_angstrom": 0.039, "dopants": {"Al": {"effective_coordination_number": 4.22, "oxygen_bond_angstrom": 1.795, "share_of_its_oxygens_on_Si": 0.5, "share_of_its_oxygens_on_Hf": 0.81}}, "Si_O_Si_bridges": 40, "oxygens_on_one_Si": 16, "O_O_bonds": 0}, "structure_from_the_learned_potentials": {"cell_angstrom": [10.5, 10.5, 28.0], "elements": "O O O Si O O O Si Si Si O O O O Si O O O O O O O O O O Si Si O O O Si Si O Si O O Si O O O Si Si Si O Si O O Si O O O O O O O O Si O Si O O Si Si O Si O Si Si O Si O O O Hf O O Hf O O Hf O O O Hf O O Hf Hf Hf O O Hf Hf O O O Hf Hf O O O O O O O Hf O Hf Hf Hf O O O O O O O Hf O O Hf O O Hf O Hf O O O Hf Hf O Hf O O O O O O O O Hf Hf O Al O O O O Al Al Al O O", "tags": "1001110110101101100000101001101011100010000010100111001000101100001101112212211111121222211122112122221221111212122211112211211111112121122221211111111111", "positions_angstrom": [[6.353, 2.048, 12.432], [8.244, 7.063, 5.437], [1.873, 1.411, 7.256], [3.504, 5.476, 11.345], [10.288, 4.525, 16.109], [2.418, 6.31, 10.459], [1.326, 9.439, 7.526], [6.635, 5.898, 11.008], [9.71, 2.708, 9.872], [7.905, 9.722, 8.733], [4.749, 1.191, 14.542], [9.821, 8.393, 6.716], [7.026, 7.361, 11.594], [10.119, 3.404, 13.278], [4.308, 3.884, 6.646], [4.048, 0.62, 11.98], [5.836, 3.118, 10.111], [9.495, 9.501, 9.062], [7.973, 9.884, 5.522], [5.726, 4.216, 5.922], [7.394, 2.097, 5.79], [3.8, 10.243, 7.751], [9.675, 0.725, 12.762], [7.485, 3.846, 7.839], [7.296, 5.829, 9.536], [7.238, 3.66, 6.226], [0.405, 1.994, 7.006], [0.348, 2.337, 10.977], [7.16, 4.544, 11.812], [1.698, 5.361, 7.992], [5.307, 7.718, 15.133], [2.68, 9.256, 8.373], [3.386, 3.966, 10.736], [3.488, 9.707, 11.329], [8.276, 2.29, 10.587], [7.784, 0.582, 7.852], [1.443, 4.853, 6.462], [3.001, 4.612, 5.951], [3.225, 5.803, 12.951], [8.394, 4.509, 5.448], [8.338, 4.94, 8.697], [3.43, 1.327, 7.646], [1.965, 6.646, 8.932], [0.536, 7.417, 8.989], [6.438, 8.891, 11.379], [4.382, 4.26, 8.25], [9.477, 4.301, 9.655], [0.031, 8.687, 8.118], [7.431, 8.528, 7.694], [2.643, 9.773, 9.929], [2.419, 8.961, 12.287], [4.836, 8.816, 11.128], [0.649, 3.451, 6.369], [0.347, 5.81, 5.659], [7.057, 9.643, 10.075], [4.195, 2.248, 6.559], [9.213, 5.822, 5.974], [9.158, 5.789, 7.601], [4.866, 1.661, 12.947], [9.852, 1.128, 6.126], [5.265, 6.049, 14.931], [0.085, 2.04, 12.561], [8.248, 0.815, 6.298], [3.086, 7.684, 8.313], [8.273, 8.459, 6.279], [10.147, 2.132, 8.401], [9.638, 7.052, 14.633], [4.335, 3.335, 9.582], [3.798, 1.894, 9.118], [6.959, 2.986, 11.252], [0.533, 6.347, 14.086], [5.024, 5.895, 10.986], [9.194, 0.965, 20.287], [5.27, 9.801, 20.988], [5.026, 8.303, 16.648], [3.996, 2.659, 22.185], [5.469, 6.122, 20.675], [5.266, 9.25, 18.947], [9.521, 7.853, 19.806], [2.789, 2.297, 14.677], [6.534, 0.504, 16.912], [10.071, 5.752, 18.491], [2.544, 9.627, 18.064], [2.889, 7.684, 21.932], [6.857, 8.087, 14.965], [1.102, 4.335, 20.492], [5.363, 2.588, 20.645], [7.823, 0.922, 21.823], [0.432, 6.331, 20.475], [9.356, 8.447, 13.831], [5.08, 2.77, 18.262], [8.749, 0.416, 17.083], [2.649, 4.338, 21.794], [3.45, 9.639, 22.38], [9.076, 3.75, 19.917], [7.233, 6.837, 19.613], [0.031, 2.533, 20.752], [1.566, 0.733, 17.638], [6.069, 8.07, 21.477], [6.918, 5.909, 22.172], [3.856, 4.242, 20.149], [6.384, 4.307, 20.268], [1.354, 8.996, 14.876], [8.783, 9.443, 21.785], [1.195, 8.279, 21.022], [1.117, 6.123, 16.937], [4.162, 3.877, 15.926], [3.665, 8.02, 18.299], [9.927, 3.675, 17.97], [8.044, 7.543, 21.346], [6.848, 9.715, 12.686], [9.192, 2.592, 22.304], [7.879, 8.988, 17.676], [1.518, 2.668, 22.357], [1.62, 6.093, 22.236], [1.173, 0.676, 20.816], [3.056, 1.55, 16.54], [8.505, 7.082, 18.059], [0.258, 0.884, 16.082], [0.698, 2.282, 18.688], [10.281, 9.772, 20.223], [3.923, 7.712, 20.273], [8.566, 10.412, 15.146], [2.374, 7.738, 13.804], [6.207, 10.479, 22.563], [7.055, 5.095, 15.33], [4.643, 6.106, 18.394], [10.287, 10.138, 18.253], [8.584, 5.858, 14.315], [3.833, 4.36, 18.072], [5.425, 2.095, 16.38], [8.641, 2.327, 17.415], [7.956, 4.235, 21.67], [4.236, 8.318, 14.137], [6.486, 0.86, 20.258], [1.84, 7.012, 18.558], [7.504, 5.68, 17.079], [6.717, 2.674, 22.153], [9.348, 5.968, 21.682], [3.873, 0.862, 20.309], [4.074, 5.95, 22.194], [0.012, 10.344, 14.364], [2.749, 1.058, 21.956], [2.726, 6.482, 15.668], [0.268, 4.533, 14.396], [9.845, 7.281, 16.258], [1.898, 4.444, 17.654], [6.779, 3.192, 15.478], [1.368, 1.428, 13.522], [3.549, 5.13, 14.729], [6.18, 9.409, 17.518], [7.751, 9.264, 14.054], [1.985, 4.104, 14.596], [3.951, 2.998, 13.172]]}, "structure_after_r2SCAN": {"cell_angstrom": [10.5, 10.5, 28.0], "elements": "O O O Si O O O Si Si Si O O O O Si O O O O O O O O O O Si Si O O O Si Si O Si O O Si O O O Si Si Si O Si O O Si O O O O O O O O Si O Si O O Si Si O Si O Si Si O Si O O O Hf O O Hf O O Hf O O O Hf O O Hf Hf Hf O O Hf Hf O O O Hf Hf O O O O O O O Hf O Hf Hf Hf O O O O O O O Hf O O Hf O O Hf O Hf O O O Hf Hf O Hf O O O O O O O O Hf Hf O Al O O O O Al Al Al O O", "tags": "1001110110101101100000101001101011100010000010100111001000101100001101112212211111121222211122112122221221111212122211112211211111112121122221211111111111", "positions_angstrom": [[6.33, 1.977, 12.371], [8.244, 7.063, 5.437], [1.873, 1.411, 7.256], [3.481, 5.414, 11.292], [10.192, 4.238, 15.927], [2.403, 6.284, 10.446], [1.326, 9.439, 7.526], [6.601, 5.858, 10.999], [9.709, 2.699, 9.859], [7.905, 9.722, 8.733], [4.693, 1.017, 14.416], [9.821, 8.393, 6.716], [6.98, 7.323, 11.576], [9.991, 3.147, 13.168], [4.308, 3.884, 6.646], [4.016, 0.576, 11.886], [5.844, 3.124, 10.086], [9.495, 9.501, 9.062], [7.973, 9.884, 5.522], [5.726, 4.216, 5.922], [7.394, 2.097, 5.79], [3.8, 10.243, 7.751], [9.683, 0.476, 12.571], [7.485, 3.846, 7.839], [7.292, 5.804, 9.546], [7.238, 3.66, 6.226], [0.405, 1.994, 7.006], [0.362, 2.236, 10.903], [7.104, 4.51, 11.843], [1.698, 5.361, 7.992], [5.352, 7.365, 14.94], [2.68, 9.256, 8.373], [3.356, 3.914, 10.699], [3.451, 9.648, 11.299], [8.272, 2.289, 10.57], [7.784, 0.582, 7.852], [1.443, 4.853, 6.462], [3.001, 4.612, 5.951], [3.178, 5.662, 12.879], [8.394, 4.509, 5.448], [8.338, 4.94, 8.697], [3.43, 1.327, 7.646], [1.965, 6.646, 8.932], [0.536, 7.417, 8.989], [6.383, 8.849, 11.334], [4.382, 4.26, 8.25], [9.475, 4.298, 9.662], [0.031, 8.687, 8.118], [7.431, 8.528, 7.694], [2.587, 9.758, 9.922], [2.413, 8.885, 12.277], [4.793, 8.763, 11.04], [0.649, 3.451, 6.369], [0.347, 5.81, 5.659], [7.042, 9.624, 10.066], [4.195, 2.248, 6.559], [9.213, 5.822, 5.974], [9.158, 5.789, 7.601], [4.838, 1.586, 12.87], [9.852, 1.128, 6.126], [5.256, 5.709, 14.698], [0.052, 1.825, 12.453], [8.248, 0.815, 6.298], [3.086, 7.684, 8.313], [8.273, 8.459, 6.279], [10.147, 2.132, 8.401], [9.68, 6.831, 14.456], [4.342, 3.323, 9.565], [3.798, 1.894, 9.118], [6.946, 2.951, 11.238], [0.615, 6.168, 13.988], [4.996, 5.845, 10.936], [9.119, 0.559, 20.067], [5.195, 9.396, 20.768], [5.112, 7.908, 16.462], [3.921, 2.253, 21.966], [5.394, 5.716, 20.455], [5.197, 8.853, 18.738], [9.446, 7.465, 19.595], [2.738, 2.125, 14.612], [6.498, 0.172, 16.708], [9.988, 5.392, 18.274], [2.539, 9.204, 17.765], [2.815, 7.279, 21.712], [6.915, 7.654, 14.683], [1.027, 3.929, 20.272], [5.288, 2.183, 20.425], [7.749, 0.516, 21.604], [0.357, 5.926, 20.255], [9.366, 8.192, 13.621], [5.031, 2.417, 18.068], [8.735, 0.094, 16.928], [2.575, 3.932, 21.575], [3.376, 9.234, 22.16], [9.025, 3.366, 19.701], [7.165, 6.429, 19.383], [-0.044, 2.127, 20.532], [1.536, 0.331, 17.456], [5.994, 7.665, 21.257], [6.843, 5.504, 21.953], [3.781, 3.836, 19.93], [6.309, 3.902, 20.048], [1.323, 8.78, 14.802], [8.709, 9.038, 21.566], [1.12, 7.874, 20.802], [1.066, 5.789, 16.727], [4.069, 3.571, 15.774], [3.637, 7.594, 18.048], [9.936, 3.324, 17.765], [7.97, 7.138, 21.127], [6.77, 9.631, 12.671], [9.117, 2.186, 22.085], [7.843, 8.667, 17.516], [1.444, 2.262, 22.138], [1.545, 5.688, 22.016], [1.099, 0.27, 20.597], [2.966, 1.272, 16.406], [8.437, 6.737, 17.848], [0.198, 0.602, 15.937], [0.65, 1.877, 18.497], [10.206, 9.366, 20.004], [3.848, 7.306, 20.054], [8.559, 10.095, 14.99], [2.4, 7.568, 13.738], [6.132, 10.073, 22.343], [7.111, 4.833, 14.987], [4.582, 5.682, 18.181], [10.27, 9.738, 18.044], [8.766, 5.535, 14.065], [3.725, 3.966, 17.879], [5.479, 1.823, 16.208], [8.593, 2.002, 17.229], [7.881, 3.83, 21.451], [4.287, 8.07, 14.007], [6.412, 0.455, 20.039], [1.782, 6.611, 18.373], [7.436, 5.436, 16.74], [6.642, 2.269, 21.934], [9.273, 5.562, 21.463], [3.798, 0.457, 20.09], [4.0, 5.544, 21.974], [-0.004, 10.104, 14.2], [2.674, 0.653, 21.736], [2.773, 6.248, 15.602], [0.14, 4.342, 14.215], [9.81, 7.018, 16.083], [1.772, 4.064, 17.449], [6.759, 2.966, 15.27], [1.329, 1.255, 13.422], [3.515, 4.868, 14.572], [6.152, 9.088, 17.354], [7.749, 8.967, 13.897], [1.887, 3.922, 14.463], [3.945, 2.93, 13.136]]}, "run_times": ["melt and quench of 2 cells with the learned potential PET-MAD, 64 runs (154 atoms): 1,910 to 7,190 s each on 4 vCPUs (AMD EPYC, Intel Xeon).", "r²SCAN relaxation, 128 runs (154 atoms): 103 to 840 s each on 16 vCPUs (AMD EPYC, Intel Xeon).", "HSE06 single point, 4 runs (154 atoms): 361 to 595 s each on 16 vCPUs (AMD EPYC)."]}